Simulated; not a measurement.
{"formula": "LaNiRhGe2", "space_group": "I-4m2", "property": "band gap", "method": {"name": "HSE06, without phonons or spin–orbit coupling", "program": "dft", "known_error": "In our tests HSE06 closed several narrow gaps, of up to 0.3 eV, and an optical one of 0.75 eV. A zero can also be false where the real crystal has a lower symmetry."}, "notes": ["The remaining notes are on the crystal's structure and ground state.", "r²SCAN can give a metal moments that are too large, or that the real one lacks, and can choose the wrong order."], "caution": "The crystal's structure or ground state is in some doubt; see the notes after the results.", "values": {"band_gap_eV": 0.0}, "structure": {"cell": {"a": 4.188, "c": 10.356}, "sites": [["La", "2a", 0, 0, 0], ["Ni", "2c", 0, 0.5, 0.25], ["Rh", "2d", 0, 0.5, 0.75], ["Ge", "4e", 0, 0, 0.3705]], "relaxed_in": "r²SCAN", "starting_structure": "a calculated one from the Alexandria database"}, "ground_state": {"method": "r²SCAN", "program": "dft", "energy_above_hull_meV_per_atom": 74, "band_gap_eV": 0.0, "magnetic_order": "ferromagnetic"}, "notes_on_the_results": {"notes": ["Neither spin has a gap at the Fermi level in HSE06.", "The remaining notes are on the crystal's structure and ground state.", "The crystal lies 74 meV per atom above another structure of this formula, one built by analogy with a form of LaNiRhSn₂, in space group P4/nmm."]}, "run_times": {"this_property": ["HSE06 single point with band energies (5 atoms, 243 k-points, bands at 10 k-points, spin-polarised): 58 s on 16 vCPUs (Intel Xeon).", "HSE06 single point (5 atoms, 243 k-points, spin-polarised): 35 s on 16 vCPUs (Intel Xeon).", "Together these used 25 vCPU-minutes."]}}